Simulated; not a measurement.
{"material": "amorphous Si₁₁S₅₀Te₃₉", "nominal_atomic_percent": {"S": 50.0, "Si": 11.0, "Te": 39.0}, "how_its_cells_were_made": "A learned potential (a NEP) cooled 6 melts of about 100 atoms (starting temperature 1200 K) at 0.7 K/ps, under 0.3 GPa, and another, PET-MAD, annealed them. VASP, in r²SCAN+rVV10 without spin, then relaxed each glass's atoms and volume at 0 K. The melts were cooled under a load, which was chosen to bring six trial glasses near their measured densities. So fast a quench leaves more disorder than a real glass has, and the composition may really crystallise or unmix.", "cell": "Number 2 of 5. One cell's values scatter about the glass's.", "atoms_in_the_cell": {"S": 50, "Si": 11, "Te": 39}, "structure": {"method": "A learned potential's quench, last relaxed in r²SCAN+rVV10 by our DFT code.", "cubic_cell_side_angstrom": 14.494, "positions_angstrom": {"S": [[10.83, 0.08, 8.32], [4.7, 10.08, 12.01], [4.73, 9.02, 5.31], [5.04, 13.17, 12.87], [6.71, 0.13, 0.82], [9.62, 6.79, 4.87], [10.48, 6.5, 1.79], [13.43, 9.94, 6.98], [6.74, 3.51, 5.71], [11.65, 6.39, 9.74], [4.53, 12.58, 2.29], [6.68, 3.44, 2.11], [13.49, 11.86, 11.92], [10.53, 2.35, 6.22], [1.09, 9.37, 4.42], [10.15, 11.57, 5.95], [4.9, 1.09, 3.96], [11.65, 14.45, 1.75], [5.7, 7.34, 13.89], [10.28, 12.06, 14.23], [0.08, 0.19, 7.78], [9.8, 7.89, 6.69], [11.73, 9.46, 3.64], [9.32, 2.16, 0.17], [2.92, 3.63, 12.4], [0.76, 0.17, 13.05], [3.69, 5.2, 4.67], [1.89, 5.89, 3.95], [11.59, 3.19, 2.82], [2.04, 11.67, 13.81], [12.59, 2.41, 14.04], [2.05, 5.19, 7.85], [11.69, 0.62, 11.44], [10.87, 13.71, 10.18], [13.14, 6.52, 3.77], [8.43, 1.15, 3.62], [14.16, 12.5, 4.66], [8.63, 12.99, 5.99], [6.88, 10.68, 0.26], [7.06, 8.35, 2.57], [3.95, 8.93, 1.81], [1.97, 11.66, 7.08], [7.85, 12.06, 11.7], [3.5, 1.06, 0.66], [5.15, 5.98, 3.43], [2.29, 12.47, 10.66], [8.37, 4.87, 10.81], [2.35, 2.53, 10.75], [7.09, 7.75, 12.4], [0.57, 8.66, 12.07]], "Si": [[5.1, 8.13, 3.46], [0.41, 10.89, 5.76], [4.91, 0.15, 2.0], [0.9, 12.67, 12.28], [11.23, 7.39, 3.59], [6.19, 11.37, 12.85], [7.87, 1.72, 1.65], [6.67, 2.34, 3.95], [5.88, 8.89, 0.87], [11.22, 1.96, 1.14], [3.51, 11.83, 12.29]], "Te": [[11.9, 1.37, 4.57], [9.73, 10.76, 3.65], [9.93, 8.43, 0.44], [1.66, 7.52, 5.99], [6.1, 1.57, 11.05], [2.27, 4.44, 1.53], [3.02, 8.96, 8.94], [3.18, 13.22, 5.71], [1.65, 1.79, 2.0], [9.81, 10.7, 12.21], [13.88, 3.72, 5.68], [14.03, 5.5, 9.16], [6.57, 9.02, 8.74], [12.29, 8.46, 13.39], [8.06, 12.88, 8.33], [7.26, 1.54, 7.13], [12.36, 13.3, 14.04], [1.92, 5.9, 12.28], [13.52, 11.71, 1.58], [13.35, 11.14, 9.18], [3.56, 6.26, 9.34], [12.34, 3.17, 8.0], [0.25, 8.69, 9.78], [13.42, 6.55, 6.35], [0.26, 5.63, 0.09], [6.11, 4.2, 11.62], [4.91, 1.41, 8.58], [10.03, 2.62, 11.02], [9.14, 8.93, 9.55], [7.19, 8.38, 6.08], [1.45, 1.21, 6.17], [14.17, 9.13, 0.76], [2.2, 12.68, 3.11], [10.61, 5.55, 7.7], [9.07, 6.35, 12.81], [11.78, 4.16, 12.55], [5.61, 11.75, 8.38], [0.16, 1.56, 11.14], [12.54, 13.54, 6.75]]}}, "density": {"method": "The volume that VASP's r²SCAN+rVV10 gave after the learned potential's quench.", "known_error": "It was about 4% under the measured density in 32 chalcogenide glasses and films.", "g_per_cm3": 3.76}, "thermal_conductivity": {"method": "Calculated by the harmonic theory of Allen and Feldman, in r²SCAN+rVV10 without spin, by our plane-wave PAW DFT code. That relaxed the cell's atoms again at its volume, to 0.003 eV/Å, and found its force constants by perturbation theory, at 300 eV and Γ. They were interpolated to 4×4×4 wavevectors, with the long-ranged forces of the Born charges. A mode's diffusivity sums its couplings to the others by the heat flux, and we gave that sum's delta function a Gaussian's standard deviation of 0.47 meV, which is four spacings of the lower half of the modes. The modes have Bose–Einstein statistics, and the structure is frozen at every temperature. Anharmonicity, the long free paths of sound waves, any electrons' heat and a film's interfaces are left out.", "known_error": "It usually reads low, and it failed its check on changes. For about 35 chalcogenide glasses and films at room temperature, it gave a median of about 0.75 of the measured value, and 0.6 to 1.15 for eight in ten. Most bulk selenides read about 0.7, as did Ge₂Sb₂Te₅, the best-measured film, while one laboratory's films and two Te-rich glasses mostly read high. It followed the changes among bulk Ge–Ga–Se glasses, but among like tellurides it did worse than assuming none. Other temperatures are unchecked, and many such glasses soften or crystallise below 600 K.", "at_300_k_w_per_m_k": 0.147, "along_x_y_and_z_at_300_k_w_per_m_k": [0.148, 0.144, 0.15], "by_temperature_w_per_m_k": {"100 K": 0.13, "150 K": 0.139, "200 K": 0.144, "250 K": 0.146, "300 K": 0.147, "400 K": 0.149, "500 K": 0.15, "600 K": 0.15}}, "dielectric_response": {"method": "Perturbation theory in r²SCAN+rVV10 by our DFT code, on one shifted k-point, with the ions' part from the harmonic modes at Γ. One soft mode can dominate that part in a cell.", "known_error": "These weren't checked against measurements, and defect levels in a quenched cell's gap can inflate them. In 99 chalcogenide cells the electronic constant was a median 6% above that of a method in VASP, and the static one 9%. In this cell, the program warned that the k-points may be too few for this response.", "electronic_dielectric_constant": 9.39, "static_dielectric_constant": 21.1, "mean_born_charges_e": {"S": -1.39, "Si": 2.77, "Te": 1.0}}, "notes_on_the_results": {"remarks": ["One melt gave no relaxation. The relaxation stalled."]}, "run_times": ["r²SCAN+rVV10 relaxation, perturbation theory with a field and Allen–Feldman sums in our DFT code (100 atoms): 805 s on 16 vCPUs (AMD EPYC)."]}